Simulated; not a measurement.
{"formula": "ScAuSi", "space_group": "P-6m2", "property": "Seebeck coefficient against doping and temperature", "of": {"carriers": "electrons"}, "method": {"name": "Boltzmann equation at a constant relaxation time, on HSE06's bands with spin–orbit coupling, as our own script fitted them to its levels and r²SCAN's", "program": "The DFT code and BoltzTraP2 26.3.1", "known_error": "In our tests on five undoped semimetals at 300 K, it had the wrong sign in two, and missed the measured coefficients by 8 to 79 μV/K, while it gave another, Fe₂VAl, a false gap of about 1 eV. In later tests with the DFT code on ScAs and WSi₂, whose bands overlap by over 1 eV, it had the right signs, and missed their small coefficients by up to 7 μV/K. Our only test on a doped crystal whose bands overlap by over 0.1 eV in r²SCAN was Cu₃SbSe₄, which is really a semiconductor, and there it missed measured coefficients by up to 370 μV/K."}, "notes": ["BoltzTraP2 interpolated the bands from 577 k-points that symmetry leaves distinct, and misses further points near the edges by about 2 meV.", "Each mass is that of one parabolic band with as many electrons and the same conductivity or Seebeck coefficient. Those are of the electrons alone, and count the undoped crystal's own among them.", "The values without an axis are for grains of all orientations side by side.", "While one sign of carrier conducts, the coefficient depends on how the relaxation time changes with energy, and not on its length. The second set of values has scattering in proportion to the density of states, which in doped crystals missed measurements by more, nearly always falling short, and sometimes had the wrong sign. Among undoped semimetals it had the measured sign in CoSi, NbP, NbAs, TaAs and ScAs, but on r²SCAN's bands not in Fe₂VAl.", "Doping only moves the Fermi level in the static crystal's bands, which is crude at 10²¹ per cm³. Phonon drag and polarons are left out, and whether the crystal can be so doped or so heated isn't calculated."], "caution": "Some of these results are doubtful; see the notes after them.", "values": {"net_doping_per_cm3": [1e+18, 1e+19, 1e+20, 1e+21], "seebeck_coefficient_microvolt_per_K": {"300 K": [-3, -3, -6, -30], "600 K": [-3, -4, -8, -37], "900 K": [5, 4, 0, -31]}, "seebeck_coefficient_with_scattering_by_density_of_states_microvolt_per_K": {"300 K": [54, 55, 57, 94], "600 K": [89, 90, 95, 122], "900 K": [79, 79, 86, 124]}, "seebeck_coefficient_by_axis_microvolt_per_K": {"a": {"300 K": [8, 7, 5, -19], "600 K": [13, 13, 10, -16], "900 K": [22, 22, 19, -5]}, "c": {"300 K": [-38, -38, -41, -50], "600 K": [-64, -64, -70, -81], "900 K": [-67, -68, -75, -95]}}, "conductivity_over_relaxation_time_1e18_per_ohm_m_s": {"300 K": [43, 44, 44, 53], "600 K": [46, 46, 46, 53], "900 K": [51, 51, 50, 54]}, "conductivity_over_relaxation_time_by_axis_1e18_per_ohm_m_s": {"a": {"300 K": [50, 50, 49, 52], "600 K": [55, 55, 54, 54], "900 K": [62, 61, 60, 58]}, "c": {"300 K": [30, 30, 33, 56], "600 K": [29, 29, 31, 50], "900 K": [29, 29, 31, 46]}}, "undoped_seebeck_coefficient_microvolt_per_K": {"300 K": -3, "600 K": -3, "900 K": 5}, "undoped_seebeck_coefficient_with_scattering_by_density_of_states_microvolt_per_K": {"300 K": 54, "600 K": 89, "900 K": 78}, "undoped_seebeck_coefficient_by_axis_microvolt_per_K": {"a": {"300 K": 8, "600 K": 13, "900 K": 22}, "c": {"300 K": -38, "600 K": -64, "900 K": -67}}, "undoped_conductivity_over_relaxation_time_1e18_per_ohm_m_s": {"300 K": 43, "600 K": 46, "900 K": 51}, "undoped_conductivity_over_relaxation_time_by_axis_1e18_per_ohm_m_s": {"a": {"300 K": 50, "600 K": 55, "900 K": 62}, "c": {"300 K": 30, "600 K": 29, "900 K": 29}}, "undoped_carriers_of_each_sign_per_cm3": {"300 K": 2.5e+20, "600 K": 2.9e+20, "900 K": 3.6e+20}, "fermi_level_above_the_conduction_band_bottom_eV": {"300 K": [0.16, 0.16, 0.18, 0.26], "600 K": [0.12, 0.12, 0.14, 0.23], "900 K": [0.06, 0.07, 0.08, 0.18]}, "conductivity_mass_in_electron_masses": {"300 K": [0.72, 0.72, 0.77, 1.1], "600 K": [0.96, 0.96, 1.0, 1.4], "900 K": [1.3, 1.3, 1.4, 1.6]}, "seebeck_mass_in_electron_masses": {"300 K": [1.2, 1.2, 1.3, 3.0], "600 K": [1.7, 1.8, 1.9, 2.8], "900 K": [2.3, 2.3, 2.3, 2.8]}, "highest_power_factor_over_relaxation_time_1e10_W_per_m_K2_s": {"300 K": 4.8, "600 K": 7.1, "900 K": 5.1}, "doping_at_that_power_factor_per_cm3": {"300 K": 1e+21, "600 K": 1e+21, "900 K": 1e+21}, "seebeck_coefficient_at_that_power_factor_microvolt_per_K": {"300 K": -30, "600 K": -37, "900 K": -31}, "overlap_of_these_bands_eV": 0.59}, "structure": {"cell": {"a": 4.222, "c": 6.87}, "sites": [["Sc", "1a", 0, 0, 0], ["Sc", "1b", 0, 0, 0.5], ["Au", "2h", "1/3", "2/3", 0.2146], ["Si", "2i", "2/3", "1/3", 0.296]], "relaxed_in": "r²SCAN", "starting_structure": "a measured one from the Crystallography Open Database"}, "ground_state": {"method": "r²SCAN", "program": "dft", "energy_above_hull_meV_per_atom": 0, "magnetic_order": "none"}, "notes_on_the_results": {"notes": ["The bands are r²SCAN's, corrected by a fit to HSE06's own levels at 42 k-points. Near the edges the fit misses a point that is left out of it by about 8 meV, on average.", "The bands have an overlap of 0.59 eV, against an overlap of 0.52 eV in r²SCAN with spin–orbit coupling. A narrow gap or an overlap can change much with the method, and these results with it.", "Within 0.3 eV of their bottom, the conduction bands have minima at H (2 valleys, with one spin), at H (2 valleys, with one spin, 0.06 eV higher), at a point near k = (0.5, 0, 0.27) (6 valleys, with one spin, 0.24 eV higher) and at M (3 valleys, with one spin, 0.26 eV higher). Here k is in the reciprocal axes of the conventional cell. Valleys with a barrier of under 15 meV between them count as one. Where the coupling parts the spins, a valley that is named for a point may lie beside it.", "If the real crystal has a gap, even HSE06 may leave it too narrow or closed, since the structure was relaxed without one, which can move the bonds that set it.", "The undoped crystal's own electrons and holes change the coefficient by 10 μV/K or more up to 10²¹ per cm³ at 300 K, up to 10²¹ at 600 K and up to 10²¹ at 900 K, and the second set's often at heavier doping and lower temperature too. Those values, of which some even have their sign reversed, hang on the overlap, and on giving electrons and holes the same relaxation time.", "The undoped values hang on the overlap, and the coefficient above all on the assumption that electrons and holes have the same relaxation time. At 300 and 600 K the two sets disagree even in its sign, so the bands alone don't settle it.", "The highest power factor is sought among the dopings of 10¹⁷ to 10²¹ per cm³ that give the coefficient the carriers' own sign, and leave the Fermi level within 0.5 eV of the overlap. At 300, 600 and 900 K it is still rising at one of those limits. At 300, 600 and 900 K its coefficient is under 100 μV/K in size, so the carriers' own conduction of heat would leave a poor thermoelectric.", "The remaining notes are on the crystal's structure and ground state.", "Spin–orbit coupling takes the ground state's density of states at the Fermi level from 0.12 to 0.15 per eV per atom."]}, "run_times": {"this_property": ["r²SCAN+SOC single point with band energies, 10 runs (6 atoms, 600 k-points): from 13 s (bands at 10 k-points) to 25 s (bands at 118 k-points) on 16 vCPUs (AMD EPYC), summing to 3.0 min.", "Gaussian-process model of a hybrid's correction to the bands, 3 runs: 2 to 4 s each on 4 vCPUs (AMD EPYC), summing to 9 s.", "HSE06+SOC single point with band energies, 2 runs (6 atoms, 75 k-points, light settings): 3.6 min (bands at 14 k-points) and 4.7 min (bands at 18 k-points) on 16 vCPUs (AMD EPYC).", "BoltzTraP2, band interpolation and Boltzmann transport (6 atoms, 18 bands, 577 irreducible k-points): 60 s on 4 vCPUs (AMD EPYC).", "BoltzTraP2, band interpolation and search for valleys (6 atoms, 18 bands, 577 irreducible k-points): 46 s on 4 vCPUs (AMD EPYC).", "Together these used 3.1 vCPU-hours."]}}